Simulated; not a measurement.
{"formula": "Pt6GaAl", "space_group": "P4/mmm", "property": "orbital make-up of the electronic states", "method": {"name": "r²SCAN, with Löwdin's projections of the states", "program": "our DFT code", "known_error": "In our tests on 61 crystals, our DFT code and VASP agreed within 0.05 eV on a centre and 1 point on a share nine times in ten, but another choice of orbitals often changes a share by 10 to 60% of itself, and typically moves a centre by 0.1 eV, or by 0.3 for an early metal's d and 0.7 for a metal's p."}, "notes": ["Our DFT code projects the states on free atoms' orbitals, made orthogonal by Löwdin's method, and our own script averages over energy, so counts and shares are approximate.", "A shell's centre is the mean energy of the middle 80% of its filled states, over all its element's atoms, and its marks are the means around their 10% and 90% points. Its count includes its share of the bonds, so a formally empty shell has one too.", "Energies are from the Fermi level, and states are counted down to −12 eV, or −17 for Ga 4s, Ga 4p and Al 3p. A shell may have gaps between its marks, so its centre is a mean and needn't be a level. Weight in a distant band can pull a mark far out, and the centre too.", "Densities of states are of both spins, and are converged to about 5%, except beside narrow peaks and in dips. Those at the Fermi level are averaged over about 0.1 eV, so beside a steep edge they take in its tail.", "The rest of the states lies in shells that aren't named, such as most elements' outer s, or in no orbital, as between the atoms. Most metals' empty p shells aren't projected on, so their neighbours' counts and shares take in part of that weight.", "These states are calculated without spin–orbit coupling, which would split Pt 5d."], "structure": {"cell": {"a": 3.899, "c": 7.798}, "sites": [["Pt", "1a", 0, 0, 0], ["Pt", "1b", 0, 0, 0.5], ["Pt", "4i", 0, 0.5, 0.2531], ["Ga", "1c", 0.5, 0.5, 0], ["Al", "1d", 0.5, 0.5, 0.5]], "relaxed_in": "r²SCAN", "starting_structure": "a calculated one from the Alexandria database"}, "values": {"filled_shells": {"Pt 5d": {"electrons_per_atom": 8.9, "centre_eV": -3.53, "lower_mark_eV": -6.2, "upper_mark_eV": -1.1}, "Ga 4s": {"electrons_per_atom": 1.3, "centre_eV": -6.56, "lower_mark_eV": -9.7, "upper_mark_eV": -0.6}, "Ga 4p": {"electrons_per_atom": 2.1, "centre_eV": -4.91, "lower_mark_eV": -7.9, "upper_mark_eV": -1.6}, "Al 3p": {"electrons_per_atom": 2.1, "centre_eV": -5.06, "lower_mark_eV": -8.0, "upper_mark_eV": -1.7}}, "states_at_the_fermi_level_per_eV_per_atom": 0.68, "mean_states_per_eV_per_atom_in_ranges_from_the_fermi_level": {"−1.5 to 0 eV": 0.79, "−0.3 to 0 eV": 0.66, "0 to 0.3 eV": 0.56, "0 to 1.5 eV": 0.24}, "shares_at_the_fermi_level_percent": {"Pt 5d": 85, "Ga 4p": 3, "Al 3p": 2, "Ga 4s": 1, "the rest": 8}, "states_at_the_fermi_level_per_eV_per_atom_of_its_element": {"Pt 5d": 0.77, "Ga 4s": 0.071, "Ga 4p": 0.16, "Al 3p": 0.12}}, "ground_state": {"method": "r²SCAN", "program": "our DFT code", "energy_above_hull_meV_per_atom": 15, "magnetic_order": "none"}, "notes_on_the_results": {"notes": ["Within 1.5 eV of the Fermi level the density of states, per eV and atom and averaged over about 0.1 eV, is highest (1.27) at the lower end of that range. Within 1.5 eV of the Fermi level it is lowest (0.067) at +0.80 eV."]}, "run_times": {"this_property": ["Our DFT code, r²SCAN single point with density of states (8 atoms, 405 k-points, 2,601-point k-mesh for the density of states): 10 s on 16 vCPUs (AMD EPYC)."]}}